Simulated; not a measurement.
{"formula": "Tm3Ni7B2", "space_group": "P6_3/mmc", "property": "plasma frequency and Fermi velocity", "method": {"name": "r²SCAN", "program": "Our DFT code and BoltzTraP2 26.3.1", "known_error": "In our tests on 28 metals, its plasma frequencies missed the measured ones by 13% in the median and were mostly too high, most of all in the magnets Fe and FeSn, at 1.7 and 2.6 times the measured."}, "notes": ["BoltzTraP2 interpolated the bands from 160 irreducible k-points. The sums over the Fermi surface are at 300 K, without spin–orbit coupling. The plasma frequency is Drude's, unscreened. All electrons are taken to have one mean free path λ, which isn't calculated. Correlations that make electrons heavier are left out.", "The remaining notes are on the crystal's structure and ground state.", "Tm is calculated as trivalent, with its 4f electrons held in the core, so their moment and levels are left out. Its PAW file is pslibrary's, regenerated with an added f projector that was set by agreement with VASP."], "structure": {"cell": {"a": 4.988, "c": 14.1}, "sites": [["Tm", "2c", "1/3", "2/3", 0.25], ["Tm", "4f", "1/3", "2/3", 0.0325], ["Ni", "2a", 0, 0, 0], ["Ni", "12k", 0.1656, 0.3312, 0.6481], ["B", "2b", 0, 0, 0.25], ["B", "2d", "1/3", "2/3", 0.75]], "relaxed_in": "r²SCAN", "starting_structure": "a calculated one from the Materials Project"}, "values": {"plasma_frequency_eV": 2.77, "rms_fermi_velocity_1e5_m_per_s": 2.78, "resistivity_times_mean_free_path_1e-16_ohm_m2": 19.5, "lowest_plasma_frequency_eV": 2.36, "highest_plasma_frequency_eV": 3.45, "resistivity_times_mean_free_path_along_best_axis_1e-16_ohm_m2": 14.4, "resistivity_times_mean_free_path_along_worst_axis_1e-16_ohm_m2": 23.7}, "ground_state": {"method": "r²SCAN", "program": "our DFT code", "energy_above_hull_meV_per_atom": 0, "magnetic_order_without_4f_moments": "none"}, "notes_on_the_results": {"notes": ["The plasma frequency is 2.36 eV in the ab plane and 3.45 along c, with a root mean square of 2.77. On their own k-mesh, these sums have 0.48 states per eV and atom at the Fermi level.", "The resistivity times λ is 23.7 × 10⁻¹⁶ Ω m² in the ab plane and 14.4 along c, with a harmonic mean of 19.5."]}, "run_times": {"this_property": ["Our DFT code, r²SCAN single point with band energies, 5 runs (24 atoms, 192 k-points): from 17 s (bands at 42 k-points) to 85 s (bands at 320 k-points) on 16 vCPUs (AMD EPYC), summing to 4.0 min.", "BoltzTraP2, band interpolation and Boltzmann transport, 3 runs (24 atoms): from 3 s (14 bands, 63 irreducible k-points) to 4 s (14 bands, 160 irreducible k-points) on 4 vCPUs (AMD EPYC), summing to 11 s.", "Together these used 65 vCPU-minutes."]}}